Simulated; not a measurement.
{"formula": "Pd3S", "space_group": "Cmcm", "property": "dilute substitutional solute", "of": {"solute": "In"}, "method": {"name": "r²SCAN supercell, relaxed in a fixed cell and corrected for its strain", "program": "dft", "known_error": "In pure non-magnetic metals, plain r²SCAN missed 22 measured heats of solution by 0.13 eV on average and up to 0.5, 32 changes of volume by 0.6 Å³ and up to 3.8, with transition metals' the worst, and 18 bindings with a vacancy by 0.07 eV and up to 0.2, and all three heats at saturation were 0.3 to 0.7 eV too high; no compound was checked."}, "notes": ["One atom of In took the place of one of Pd or S in a supercell of 64 atoms that repeats every 10.7 Å, and the atoms were relaxed in the fixed cell. Each of three unlike sites was calculated.", "An element's sites are numbered in the order in which the structure lists them."], "caution": "Some of these results are doubtful; see the notes after them.", "structure": {"cell": {"a": 7.357, "b": 5.353, "c": 6.41}, "sites": [["Pd", "4a", 0, 0, 0], ["Pd", "8g", 0.1942, 0.3451, 0.25], ["S", "4c", 0, 0.6918, 0.25]], "relaxed_in": "r²SCAN", "starting_structure": "a calculated one from the Materials Project"}, "values": {"replaces": "Pd", "site": ["Pd", "4a", 0, 0, 0], "heat_of_solution_from_its_element_eV": -0.37, "chemical_potential_of_the_replaced_atom_for_that_heat_from_its_element_eV": -0.06, "heat_of_solution_at_saturation_eV": 1.45, "change_of_volume_Å3_per_solute_atom": 6.0}, "ground_state": {"method": "r²SCAN", "program": "dft", "energy_above_hull_meV_per_atom": 0, "magnetic_order": "none"}, "notes_on_the_results": {"notes": ["Its heat of solution on Pd1 is −0.37 eV, counted from tetragonal In (space group I4/mmm), so dissolving it gives off heat. That is for the growth of the host that favours the solute most, with a chemical potential, counted from the element at 0 K, of −0.06 eV for Pd, in equilibrium with solid Pd₁₆S₇ from the Materials Project. The heat would be −0.36 eV on Pd2 and 0.10 eV on S, in the growth that favours each. So those differences needn't be site preferences. The In prefers the site of Pd1 to that of S by 0.63 eV where the host is grown poorest in Pd, and the site of Pd1 to that of S by 0.42 eV where it is poorest in S. At saturation the heat on Pd1 is 1.45 eV, with chemical potentials, counted from the elements at 0 K, of −1.82 eV for In and −0.06 eV for Pd, in equilibrium with solid Pd₁₆S₇ from the Materials Project and solid Pd₃In from the Materials Project. The higher the heat at saturation, the less dissolves.", "With the In on Pd1, relaxing moves the nearest atoms: 2 S by 0.37 Å outwards. The In stays on the site, and as nearest neighbours has 2 S at 2.67 Å and 8 Pd at 2.78 to 2.81 Å. By the cell's stress and the host's bulk modulus, each atom of In would swell the crystal by 6.0 Å³, or 38% of a mean atom's volume. For the fixed cell's strain, 0.01 eV has been taken off its energy there. This state has no moments, and no run started with one on the solute.", "On Pd2 the In would change the volume by +7.6 Å³, and has 2 S at 2.63 to 2.69 Å and 7 Pd at 2.73 to 2.86 Å. On S it would change the volume by +5.1 Å³, ends 0.98 Å off the site, and has 7 Pd at 2.53 to 2.78 Å and 1 S at 2.93 Å.", "No site between the atoms was calculated. Each cell was relaxed again after the In had been pushed 0.3 Å off its place, so that no symmetry could hold it. That lowered the cell's energy by 0.38 eV for the lone In on S, and the results above are for that form. A lower form may still have been missed. Zero-point motion and the entropy of vibrations are left out."]}, "run_times": {"this_property": ["Choice of a supercell: 2 s on 16 vCPUs (AMD EPYC).", "r²SCAN single point (8 atoms, 1,152 k-points): 7 s on 16 vCPUs (AMD EPYC).", "r²SCAN single point, 10 runs: from 11 s (8 atoms, 1,152 k-points) to 6.1 min (64 atoms, 144 k-points) on 16 vCPUs, summing to 22 min.", "r²SCAN relaxation in a fixed cell, 10 runs (64 atoms, 3×3×3 k-mesh): from 53 s (6 steps) to 4.7 min (11 steps) on 16 vCPUs (AMD EPYC), summing to 20 min.", "Together these used 11 vCPU-hours.", "Its runs, timed or not, include those on the perfect crystal, but not any shared ones behind its elements' energies and its competing phases."]}}